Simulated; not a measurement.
{"formula": "Ti5Rh4Ir", "space_group": "P4/mmm", "property": "relaxed structure and formation energy", "method": {"name": "r²SCAN", "program": "dft", "known_error": "On alloys and other crystals with few anions or none in our tests, it missed measured formation enthalpies by 0.05 eV per atom and volumes by 1.5% on average. Its competing phases and elements may have used any of our builds. Put on one zero, their energies agreed within 0.13 meV per atom in nine of ten, but about one magnetic run in fifty ended in another state."}, "notes": ["A learned potential took the relaxation's first steps, and DFT finished it. No distortion of lower symmetry was looked for, except any that an order of spins or orbitals brings, so the crystal may be unstable against one.", "The values with spin–orbit coupling rest on a further run, with no atom moved and the spins started along c. All the others leave it out.", "The hull is built from a list of measured and predicted phases of these elements, in the same method. Most of those were relaxed by a learned potential and then loosely by DFT, which in a few left the potential's cell as it was.", "In our tests the cohesive energies of 22 transition metals missed by 0.4 eV per atom on average, and a compound carries its elements' errors in proportion.", "The states at the Fermi level are averaged over about 0.1 eV.", "A label such as Ti1 counts that element's sites, in the structure's order.", "The formation energy is relative to ω-Ti (lower in r²SCAN than its usual form), fcc Rh and fcc Ir.", "Our list of phases has no other structure of this formula, so none was compared."], "caution": "Some of these results are doubtful; see the notes after them.", "values": {"formation_energy_eV_per_atom": -0.822, "energy_above_hull_meV_per_atom": 24, "cohesive_energy_eV_per_atom": 6.05, "band_gap_eV": 0.0, "states_at_fermi_level_per_eV_per_atom": 0.86, "unenhanced_sommerfeld_coefficient_mJ_per_K2_per_mol_of_atoms": 2.02, "density_g_per_cm3": 9.48, "volume_Å3_per_atom": 14.77, "magnetic_order": "ferromagnetic", "kind_of_order_is_decided_in_this_method": false, "net_moment_μB_per_formula_unit": 1.02, "formation_energy_with_spin_orbit_eV_per_atom": -0.819, "band_gap_with_spin_orbit_eV": 0.0, "states_at_fermi_level_with_spin_orbit_per_eV_per_atom": 0.86, "dimensions_of_bonding": 3, "is_polar": false, "nearest_neighbours_Å": {"Ti–Rh": 2.64, "Ti–Ir": 2.7}, "neighbours": {"Ti1": "8 Rh at 2.64 Å and 6 Ti (4 at 2.94 and 2 at 3.41 Å)", "Ti2": "8 Rh (4 at 2.73 and 4 at 2.74 Å) and 6 Ti (4 at 2.94, 1 at 3.41 and 1 at 3.42 Å)", "Ti3": "4 Rh at 2.66 Å, 4 Ir at 2.70 Å and 6 Ti (4 at 2.94, 1 at 3.42 and 1 at 3.43 Å)", "Rh1": "8 Ti (4 at 2.64 and 4 at 2.74 Å) and 4 Rh at 2.94 Å", "Rh2": "8 Ti (4 at 2.66 and 4 at 2.73 Å) and 4 Rh at 2.94 Å", "Ir": "8 Ti at 2.70 Å and 4 Ir at 2.94 Å"}, "shortest_distances_of_other_pairs_Å": {"Rh–Ir": 3.37}, "lowest_mixture_of_other_formulas": [{"formula": "TiRh", "space_group": "Cmcm", "share_of_atoms": 0.6, "formation_energy_eV_per_atom": -0.814, "structure_is_by_analogy": true}, {"formula": "Ti2RhIr", "space_group": "Cmcm", "share_of_atoms": 0.4, "formation_energy_eV_per_atom": -0.895, "structure_is_by_analogy": true}], "energy_above_that_mixture_meV_per_atom": 24}, "structure": {"cell": {"a": 2.941, "c": 17.082}, "sites": [["Ti", "1a", 0, 0, 0], ["Ti", "2g", 0, 0, 0.1995], ["Ti", "2g", 0, 0, 0.3995], ["Rh", "2h", 0.5, 0.5, 0.095], ["Rh", "2h", 0.5, 0.5, 0.3028], ["Ir", "1d", 0.5, 0.5, 0.5]], "relaxed_in": "r²SCAN", "before_relaxation": {"source": "a calculated one from the Alexandria database", "space_group": "P4/mmm", "cell": {"a": 2.93, "c": 17.493}, "sites": [["Ti", "1a", 0, 0, 0], ["Ti", "2g", 0, 0, 0.1995], ["Ti", "2g", 0, 0, 0.3998], ["Rh", "2h", 0.5, 0.5, 0.099], ["Rh", "2h", 0.5, 0.5, 0.2993], ["Ir", "1d", 0.5, 0.5, 0.5]]}}, "notes_on_the_results": {"notes": ["Another state ties with parallel spins, which are shown by convention.", "The magnetic order is undecided, since the lowest states are too close to rank with confidence. DFT often gives a metal weak moments that the real one lacks, so this one's may not be real."]}, "run_times": {"relaxation_and_ground_state": ["The learned potential PET-MAD, first guess at the structure, which DFT may not use (10 atoms): 10 s on 4 vCPUs (AMD EPYC).", "r²SCAN single point, 22 runs (10 atoms): from 7 s (242 k-points, light settings) to 71 s (576 k-points, spin-polarised) on 4 vCPUs (AMD EPYC), summing to 9.2 min.", "r²SCAN single point, 7 runs (spin-polarised): from 17 s (20 atoms, 144 k-points, light settings) to 71 s (40 atoms, 72 k-points, light settings) on 16 vCPUs (AMD EPYC), summing to 3.9 min.", "r²SCAN relaxation, 2 runs (10 atoms): 11 s (324 k-points, 8 steps) and 33 s (576 k-points, spin-polarised, 6 steps) on 16 vCPUs (AMD EPYC).", "r²SCAN single point, 6 runs (spin-polarised, light settings): from 25 s (20 atoms, 144 k-points) to 1.9 min (40 atoms, 72 k-points) on 16 vCPUs (AMD EPYC), summing to 6.3 min.", "r²SCAN single point, 4 runs (20 atoms, spin-polarised, light settings): from 72 s to 1.8 min (both of those: 121 k-points) on 4 vCPUs (AMD EPYC), summing to 6.5 min.", "r²SCAN single point with band energies (10 atoms, 576 k-points, bands at 169 k-points, spin-polarised): 22 s on 16 vCPUs (AMD EPYC).", "r²SCAN single point with density of states (10 atoms, 162 k-points, 1,296-point k-mesh for the density of states, spin-polarised): 14 s on 16 vCPUs (AMD EPYC).", "r²SCAN+SOC single point with density of states (10 atoms, 162 k-points, 1,296-point k-mesh for the density of states): 42 s on 16 vCPUs (AMD EPYC).", "Together these used 4.3 vCPU-hours."]}}